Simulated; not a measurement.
{"formula": "Cu2HgSiTe3Se", "space_group": "Cm", "property": "a calculation that gave no result", "of": {"calculation": "a switching path"}, "method": {"name": "a switching path, for the crystal as relaxed in r²SCAN+rVV10", "program": "The DFT code for the ground state"}, "notes": ["The remaining notes are on the crystal's structure and ground state.", "r²SCAN+rVV10 puts Cu's and Ag's filled d levels too high, so such a compound's gap is typically 0.6 to 1.1 eV too narrow, and can close.", "With spin–orbit coupling a gap in r²SCAN+rVV10 is usually too narrow, so it needn't be nearer the real one than the gap without."], "structure": {"cell": {"a": 8.51, "b": 8.543, "c": 7.121, "beta": 126.05}, "sites": [["Cu", "4b", 0, 0.2365, 0], ["Hg", "2a", 0.5011, 0, 0.4891], ["Si", "2a", 0.0069, 0, 0.4757], ["Te", "2a", 0.6368, 0, 0.2091], ["Te", "4b", 0.1328, 0.2275, 0.7585], ["Se", "2a", 0.0989, 0, 0.2275]], "relaxed_in": "r²SCAN+rVV10", "starting_structure": "a calculated one from the Open Quantum Materials Database"}, "ground_state": {"method": "r²SCAN+rVV10", "program": "dft", "energy_above_hull_meV_per_atom": 23, "magnetic_order": "none"}, "notes_on_the_results": {"notes": ["The polarisation would be the change from a reference, a non-polar structure halfway to the reversed crystal, and each one that DFT was given couldn't be relaxed, or changed too far as it relaxed. The search found only far references, which take a large shear, or a shift of over 1.2 Å for some atom or 0.56 Å as a root mean square. A real crystal may well not switch by so long a route. Of three far references that were found, DFT was given only the nearest two. In r²SCAN+rVV10 the crystal's own gap is only 0.14 eV, under our limit of 0.15 eV, below which a Berry phase may not be converged."]}, "run_times": {"this_calculation": ["The learned potential PET-OMat, screening of polarisation-switching paths (8 atoms, 3 paths): 20 s on 4 vCPUs (AMD EPYC).", "r²SCAN+rVV10 relaxation, 6 runs (8 atoms): from 20 s (100 k-points, 14 steps) to 54 s (462 k-points, 7 steps) on 16 vCPUs (Intel Xeon), summing to 3.7 min.", "r²SCAN+rVV10 single point, 2 runs (8 atoms): 21 s (600 k-points) and 27 s (462 k-points) on 16 vCPUs (Intel Xeon).", "Together these used 74 vCPU-minutes."]}}